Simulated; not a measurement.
{"material": "amorphous Sb₄₈Te₅₂", "family": "selector and phase-change alloys", "design": {"base": "Sb", "second": "Te", "second_percent": 52, "third": null, "third_percent": 0, "fourth": null, "fourth_percent": 0}, "nominal_atomic_percent": {"Sb": 48.0, "Te": 52.0}, "method": "One cell of this glass, which learned potentials quenched from the melt and DFT then relaxed. One cell's values scatter about the glass's. The melts were cooled under a load, which was chosen to bring six trial glasses near their measured densities. So fast a quench leaves more disorder than a real glass has, and the composition may really crystallise or unmix. The cells were relaxed in r²SCAN+rVV10 at one k-point, without spin, first by VASP and then more tightly by our DFT code, which moved this cell's atoms by up to 0.05 Å. The density, the neighbours, the spectrum and HSE06's levels are our DFT code's, of the cells as it left them. The moduli, the formation energy and any dielectric constant are VASP's, of the cells as VASP had left them. A cell counts as relaxed if no force is over 0.15 eV/Å. A learned potential proposes how the ions follow a strain or a field, and directions in which it slides are pinned. That can leave one cell's modulus a fifth too high. The moduli are Voigt's averages, an upper bound. Neighbours are counted within 0.4 Å of the sum of their covalent radii but not across four-membered rings, and their means are over the atoms. The mean bond length averages each kind of bond's median. The formation energy is from the elements' crystals and molecules, whose runs had their own cutoff and k-meshes, with no correction. The electrons' responses are plain r²SCAN's. The spectrum is our DFT code's, of independent electrons on a 2×2×2 mesh, with the empty bands raised by HSE06's shift. Tauc's line is fitted where α is 100,000 to 400,000 per cm. The index is at 1550 nm, from that spectrum alone. The index leaves out the defects' absorption, below the Tauc gap or under 0.25 eV in r²SCAN. A nearly gapless cell's index can be a fifth from the others'. In plain r²SCAN this cell's gap is 0.48 eV at Γ, but 0.25 eV on the spectrum's mesh, so a gap at Γ overstates its band gap.", "check_against_measurements": {"summary": "Against measurements on chalcogenide films and glasses, this method's mean error, and its root-mean-square error in a change, were: density 3% low and 4% (32 cases, and 1 with no value); Young's modulus 14% low and 20% (32 cases); index 7% high and 11% (18 cases); dielectric constant κ 4% high and 24% (8 cases, and 2 with no value); Tauc gap 22% low and 29% (27 cases). Over amorphous materials of all sorts, they were 1% high and 2% for 50 bond lengths, and 1% high and 13% for 53 coordination numbers. Between like materials the Tauc gap did no better than predicting no change. There were too few cases to judge dielectric constant κ. No formation energy or thermal conductivity was compared. The check didn't have our DFT code's relaxation, spectra and levels, so the errors with those are untested.", "properties": {"density": {"bar": "met", "least_change_taken_as_resolved": "10%"}, "Young's modulus": {"bar": "missed, with an error in a change of 20%, against a bar of 13% and 44% for predicting no change", "least_change_taken_as_resolved": "22%"}, "refractive index": {"bar": "missed, with an error in a change of 11%, against a bar of 3.5% and 22% for predicting no change", "least_change_taken_as_resolved": "13%"}, "mean bond length": {"bar": "missed, with an error in a change of 2.7% among films, against a bar of 2% and 22% for predicting no change", "least_change_taken_as_resolved": "4%"}, "mean coordination number": {"bar": "missed, with an error in a change of 13% (15% among films), against a bar of 10% and 69% for predicting no change", "least_change_taken_as_resolved": "17%"}}, "failed": {"Tauc gap, between like materials": "an error in a change of 29%, against a bar of 9% and 24% for predicting no change"}}, "atoms_in_the_cell": {"Sb": 48, "Te": 52}, "density_g_per_cm3": 5.786, "youngs_modulus_gpa": null, "mean_coordination": 2.62, "mean_bond_length_angstrom": 2.876, "formation_energy_ev_per_atom": 0.023, "refractive_index": 4.914, "tauc_gap_ev": 0.523, "bulk_modulus_gpa": null, "shear_modulus_gpa": null, "hse06_gap_between_levels_at_gamma_ev": 0.704, "failures": ["It gave no response to a field. As VASP had left it, its gap in r²SCAN is under 0.25 eV on the spectrum's finer mesh, which is too narrow for a finite field, and its response is left out."], "structure_from_the_learned_potential": {"cubic_cell_side_angstrom": 15.022, "positions_angstrom": {"Sb": [[10.315, 8.354, 3.655], [4.215, 3.189, 8.878], [12.051, 5.086, 5.901], [1.82, 13.693, 5.496], [11.299, 0.889, 9.483], [7.036, 3.983, 2.612], [0.403, 0.055, 11.556], [8.406, 1.804, 14.977], [6.69, 10.348, 6.913], [14.129, 12.491, 8.446], [12.721, 10.878, 1.108], [0.672, 12.303, 12.528], [3.664, 5.058, 12.301], [6.867, 1.142, 3.246], [8.674, 4.656, 4.941], [5.139, 0.427, 12.091], [9.53, 10.73, 7.099], [7.867, 13.366, 9.815], [1.139, 2.539, 0.029], [3.448, 7.468, 5.727], [6.641, 10.469, 3.938], [12.779, 11.631, 4.96], [14.092, 6.466, 0.864], [11.928, 7.175, 14.074], [10.289, 7.801, 6.534], [4.776, 7.741, 9.366], [6.35, 1.22, 6.072], [5.928, 4.837, 10.466], [9.419, 0.403, 12.65], [5.74, 13.247, 4.507], [0.865, 5.854, 13.744], [14.301, 1.107, 6.473], [13.024, 2.898, 8.36], [3.926, 12.114, 10.088], [3.62, 8.475, 1.612], [6.658, 7.669, 0.586], [10.343, 5.542, 10.978], [12.628, 9.187, 10.121], [0.096, 3.825, 3.502], [10.079, 11.25, 13.049], [13.432, 5.254, 12.328], [8.121, 5.548, 12.845], [10.057, 13.596, 1.655], [4.97, 4.162, 14.734], [3.971, 1.355, 3.039], [1.526, 8.555, 13.009], [14.705, 6.203, 6.532], [8.737, 2.056, 8.503]], "Te": [[13.071, 9.535, 13.037], [2.864, 5.69, 8.683], [2.994, 2.168, 11.439], [7.398, 7.486, 3.396], [0.967, 7.294, 4.279], [9.743, 4.464, 14.834], [9.88, 8.259, 10.262], [11.317, 2.31, 11.958], [4.313, 7.882, 12.916], [2.603, 9.066, 7.92], [9.583, 11.332, 4.293], [4.044, 12.28, 6.551], [8.909, 4.855, 8.657], [7.169, 2.465, 11.656], [9.57, 2.005, 5.736], [10.365, 11.869, 10.089], [1.201, 14.39, 8.335], [13.995, 6.722, 9.975], [2.856, 5.076, 1.374], [8.439, 8.285, 13.495], [6.027, 4.067, 6.446], [3.446, 1.211, 5.919], [13.149, 13.298, 2.643], [6.524, 10.855, 10.293], [14.913, 3.052, 10.358], [9.922, 10.49, 0.986], [12.172, 14.171, 6.658], [8.22, 13.463, 7.034], [1.202, 3.753, 6.158], [13.041, 13.664, 11.007], [6.531, 7.531, 7.092], [1.313, 9.714, 0.59], [12.79, 8.977, 6.947], [4.189, 1.465, 14.966], [0.778, 1.25, 2.573], [10.497, 1.429, 1.761], [4.494, 4.542, 3.849], [3.604, 13.488, 2.649], [5.054, 14.655, 9.312], [3.654, 9.851, 4.116], [14.75, 0.183, 14.286], [0.728, 10.689, 10.225], [12.747, 2.609, 4.473], [13.451, 3.73, 0.572], [5.613, 10.287, 0.678], [7.368, 12.385, 13.217], [0.426, 11.128, 5.918], [11.079, 5.504, 3.209], [3.562, 12.493, 12.861], [11.333, 13.661, 14.071], [13.206, 9.165, 3.298], [7.32, 13.877, 0.63]]}}, "structure_relaxed_by_dft": {"cubic_cell_side_angstrom": 15.3, "positions_angstrom": {"Sb": [[10.724, 8.647, 3.65], [4.428, 3.378, 9.148], [12.153, 5.467, 5.949], [1.73, 14.161, 5.788], [11.438, 1.039, 9.763], [7.138, 3.574, 2.726], [0.785, 14.86, 12.229], [8.411, 2.019, 15.261], [6.534, 10.366, 6.84], [14.555, 12.848, 8.863], [12.91, 11.486, 1.148], [1.135, 12.132, 12.907], [3.599, 5.128, 12.517], [6.931, 0.764, 3.717], [8.765, 4.457, 5.076], [5.177, 0.607, 12.322], [9.345, 10.916, 7.229], [8.275, 13.669, 10.056], [1.037, 2.361, 0.046], [3.26, 7.494, 5.53], [6.772, 10.313, 3.889], [12.976, 12.12, 5.172], [14.032, 6.213, 0.793], [12.189, 7.045, 13.996], [10.797, 8.038, 6.511], [4.366, 7.955, 9.312], [6.26, 1.237, 6.453], [5.986, 5.051, 10.851], [9.524, 0.577, 12.963], [5.455, 13.328, 4.034], [0.756, 5.81, 14.009], [14.366, 1.287, 6.646], [13.092, 3.069, 8.567], [4.346, 12.304, 10.325], [4.151, 8.205, 0.982], [7.316, 7.458, 0.875], [10.689, 5.751, 11.048], [12.915, 9.436, 10.398], [14.912, 3.93, 3.572], [10.291, 11.767, 13.248], [13.982, 5.139, 12.058], [8.55, 5.912, 13.055], [9.998, 14.037, 1.703], [4.932, 4.255, 14.941], [3.95, 1.398, 3.208], [1.343, 8.523, 13.263], [14.833, 6.567, 6.491], [8.924, 2.206, 8.796]], "Te": [[13.468, 9.47, 13.491], [2.768, 5.635, 8.845], [2.997, 2.21, 11.465], [7.659, 7.579, 3.705], [0.767, 7.55, 4.159], [9.812, 4.591, 15.148], [10.225, 8.477, 10.468], [11.432, 2.445, 12.236], [4.227, 7.917, 13.233], [2.453, 9.216, 7.643], [9.689, 11.407, 4.479], [4.148, 12.865, 6.469], [9.041, 5.006, 8.841], [7.098, 2.739, 12.047], [9.701, 1.93, 6.044], [10.82, 12.316, 10.429], [1.273, 14.791, 8.602], [14.355, 7.013, 9.997], [2.798, 5.152, 1.294], [9.53, 8.284, 14.391], [6.182, 4.081, 6.472], [3.414, 1.488, 6.076], [13.113, 13.812, 2.84], [6.975, 11.151, 10.508], [15.16, 3.064, 10.474], [10.112, 10.966, 1.018], [12.467, 14.43, 7.0], [8.452, 13.644, 7.243], [0.905, 4.042, 6.096], [13.557, 14.09, 11.302], [6.375, 7.602, 7.333], [1.641, 9.453, 0.61], [13.069, 9.5, 7.239], [4.227, 1.583, 0.01], [0.902, 1.56, 2.774], [10.383, 1.62, 1.884], [4.561, 4.493, 3.646], [3.208, 13.904, 2.577], [5.351, 14.861, 9.638], [3.896, 9.593, 3.716], [0.044, 15.039, 14.937], [0.939, 10.865, 10.43], [12.765, 2.381, 4.55], [13.573, 3.465, 0.335], [6.365, 10.041, 0.438], [7.554, 12.716, 13.361], [0.41, 11.61, 5.912], [11.405, 5.632, 3.237], [3.965, 12.545, 13.108], [11.368, 14.229, 14.408], [13.451, 9.609, 3.186], [7.349, 14.245, 0.517]]}}, "structure_as_vasp_had_left_it": {"cubic_cell_side_angstrom": 15.306, "positions_angstrom": {"Sb": [[10.729, 8.662, 3.656], [4.443, 3.381, 9.134], [12.157, 5.462, 5.959], [1.748, 14.181, 5.789], [11.443, 1.027, 9.772], [7.154, 3.586, 2.712], [0.776, 14.876, 12.239], [8.404, 2.017, 15.267], [6.543, 10.387, 6.847], [14.567, 12.852, 8.853], [12.926, 11.503, 1.14], [1.137, 12.142, 12.922], [3.583, 5.121, 12.509], [6.938, 0.765, 3.689], [8.788, 4.477, 5.068], [5.176, 0.606, 12.333], [9.365, 10.919, 7.238], [8.278, 13.666, 10.066], [1.034, 2.353, 0.049], [3.273, 7.49, 5.544], [6.768, 10.33, 3.883], [12.981, 12.119, 5.168], [14.035, 6.217, 0.802], [12.189, 7.045, 14.001], [10.801, 8.046, 6.525], [4.365, 7.971, 9.327], [6.308, 1.239, 6.445], [5.986, 5.069, 10.849], [9.51, 0.575, 12.954], [5.468, 13.326, 4.061], [0.744, 5.8, 14.009], [14.383, 1.279, 6.656], [13.093, 3.069, 8.569], [4.326, 12.34, 10.313], [4.152, 8.186, 0.971], [7.32, 7.444, 0.878], [10.691, 5.756, 11.048], [12.916, 9.453, 10.4], [14.91, 3.928, 3.573], [10.299, 11.762, 13.253], [13.97, 5.138, 12.053], [8.542, 5.922, 13.059], [10.001, 14.039, 1.699], [4.932, 4.242, 14.934], [3.958, 1.397, 3.216], [1.326, 8.528, 13.27], [14.848, 6.562, 6.501], [8.921, 2.205, 8.81]], "Te": [[13.473, 9.482, 13.504], [2.772, 5.641, 8.844], [2.992, 2.205, 11.452], [7.677, 7.586, 3.715], [0.776, 7.536, 4.156], [9.82, 4.592, 15.147], [10.221, 8.489, 10.47], [11.431, 2.448, 12.245], [4.221, 7.916, 13.235], [2.442, 9.223, 7.65], [9.699, 11.416, 4.481], [4.151, 12.853, 6.494], [9.028, 5.012, 8.844], [7.095, 2.755, 12.064], [9.698, 1.931, 6.05], [10.833, 12.303, 10.428], [1.283, 14.805, 8.617], [14.358, 7.02, 9.995], [2.794, 5.152, 1.282], [9.535, 8.292, 14.401], [6.186, 4.09, 6.465], [3.439, 1.483, 6.088], [13.11, 13.833, 2.842], [6.947, 11.148, 10.5], [15.166, 3.06, 10.478], [10.121, 10.968, 1.018], [12.475, 14.424, 7.018], [8.462, 13.657, 7.245], [0.908, 4.027, 6.104], [13.553, 14.097, 11.303], [6.368, 7.615, 7.334], [1.633, 9.441, 0.622], [13.084, 9.51, 7.24], [4.211, 1.567, 0.005], [0.899, 1.553, 2.782], [10.391, 1.623, 1.881], [4.566, 4.492, 3.64], [3.21, 13.895, 2.604], [5.383, 14.889, 9.635], [3.901, 9.588, 3.716], [0.037, 15.03, 14.957], [0.953, 10.864, 10.442], [12.762, 2.375, 4.564], [13.571, 3.462, 0.353], [6.373, 10.034, 0.436], [7.552, 12.709, 13.358], [0.415, 11.624, 5.92], [11.398, 5.63, 3.239], [3.968, 12.602, 13.109], [11.372, 14.24, 14.401], [13.473, 9.621, 3.183], [7.343, 14.252, 0.512]]}}, "notes_on_the_results": {"why_null": "Values of youngs_modulus_gpa, bulk_modulus_gpa and shear_modulus_gpa that aren't known to be sound are left out."}, "run_times": ["melt and quench on a learned NEP in LAMMPS, and an anneal on PET-MAD-S 1.6, 6 runs (100 atoms): 1,393 to 1,902 s each on 4 vCPUs (AMD EPYC).", "r²SCAN+rVV10 relaxation in our DFT code, 5 runs (100 atoms): 92 to 424 s each on 8 vCPUs (AMD EPYC).", "r²SCAN optical spectrum and HSE06 levels in our DFT code, 5 runs (100 atoms): 138 to 395 s each on 16 vCPUs (AMD EPYC, Intel Xeon)."]}